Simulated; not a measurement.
{"formula": "Fe2O(BO3)", "space_group": "P2_1/c", "property": "surface energy and band edges", "of": {"face": "(1 0 -2)", "termination": "Fe, with O at 0.20 Å beneath it as cut"}, "method": {"name": "r²SCAN+U (U = 2.5 eV on Fe) on a slab", "program": "dft"}, "notes": ["Those differ slightly, which adds to the error of any difference between the runs, and can by itself fail a check.", "The cut breaks 21.3 Fe–O (1.98 to 2.16 Å) bonds per nm², for the two new faces together.", "In the slab, the orbitals that have a U started from the crystal's own filling. The free atoms were slightly shaken. The outer ions' other fillings weren't searched, and one may lie lower.", "The slab is bare and stoichiometric. A learned potential (PET-OMat) chose its cut and starting positions, from which r²SCAN+U relaxed it.", "The remaining notes are on the crystal's structure and ground state.", "In our tests on oxides, the gap in r²SCAN with a U missed measured ones by 0.5 eV on average, and was about as often too wide as too narrow.", "r²SCAN+U can choose the wrong magnetic order, or give one to a crystal that really has none.", "With a U, an order of the d orbitals can distort a crystal far more than it really does."], "caution": "Some of these results are doubtful; see the notes after them.", "values": {"surface_energy_J_per_m2": null, "ionisation_energy_eV": null, "electron_affinity_eV": null}, "structure": {"cell": {"a": 3.13, "b": 9.356, "c": 10.026, "beta": 108.17}, "sites": [["Fe", "4e", 0.0502, 0.1027, 0.3118], ["Fe", "4e", 0.3216, 0.6177, 0.5659], ["B", "4e", 0.36, 0.1672, 0.6297], ["O", "4e", 0.1341, 0.5041, 0.3869], ["O", "4e", 0.2413, 0.2432, 0.5041], ["O", "4e", 0.3695, 0.0233, 0.6294], ["O", "4e", 0.4715, 0.2414, 0.7568]], "relaxed_in": "r²SCAN+U (U = 2.5 eV on Fe)", "starting_structure": "a calculated one from the Materials Project", "slab": {"atoms": 112, "thickness_A": 11.9, "surface_cell": {"a": 9.36, "b": 10.03, "gamma": 90.0}}}, "ground_state": {"method": "r²SCAN+U", "program": "dft", "energy_above_hull_meV_per_atom": 25, "magnetic_order": "antiferromagnetic"}, "notes_on_the_results": {"notes": ["The slab, or the cell that it's set against, may not have kept the crystal's state of spins and orbitals. So its figures are unreliable, and none is given as a value.", "The remaining notes are on the crystal's structure and ground state.", "The crystal's relaxation began in space group Pnma with 28 atoms in the primitive cell, and didn't keep that symmetry.", "The crystal lies 25 meV per atom above another structure of this formula, one from the Materials Project in space group P2_1/c too but with its atoms arranged differently.", "In rougher runs, whose k-points may differ, another magnetic order lies only 1.4 meV per Fe above the one that is given, and has a gap in r²SCAN+U that is about 0.6 eV narrower."], "on_the_method": {"known_error": "None applies, since it gives no value."}}, "run_times": {"this_property": ["The learned potential PET-OMat, first guess at the structure, which DFT may not use (56 atoms): 16 s on 4 vCPUs (Intel Xeon).", "The learned potential PET-OMat, screening and relaxations of candidate slabs, 6 runs: from 7 s (at most 96 atoms) to 14 min (at most 200 atoms, 8 faces) on 16 vCPUs, summing to 27 min.", "r²SCAN+U relaxation in a fixed cell, 10 runs (spin-polarised): from 5.9 min (56 atoms, 54 k-points, 6 steps) to 75 min (168 atoms, 12 k-points, cell with vacuum, 14 steps) on 16 vCPUs (Intel Xeon), summing to 5.0 h.", "r²SCAN+U single point, 12 runs (spin-polarised): from 23 s (56 atoms, 60 k-points) to 54 min (168 atoms, 15 k-points, cell with vacuum) on 16 vCPUs, summing to 2.2 h.", "r²SCAN+U single point with band energies, 4 runs (spin-polarised): from 18 s (56 atoms, 16 k-points, bands at 1 k-point) to 21 min (168 atoms, 15 k-points, bands at 17 k-points, cell with vacuum) on 16 vCPUs (Intel Xeon), summing to 36 min.", "r²SCAN+U relaxation in a fixed cell, with its SCF unconverged, 2 runs (112 atoms, 12 k-points, spin-polarised, cell with vacuum): 2.0 to 3.4 h each on 16 vCPUs (Intel Xeon).", "r²SCAN+U relaxation in a fixed cell, out of memory (112 atoms, 12 k-points, spin-polarised, cell with vacuum): 6 s on 32 vCPUs (AMD EPYC).", "HSE06 single point with band energies (56 atoms, 16 k-points, bands at 4 k-points, spin-polarised): 2.1 min on 32 vCPUs (AMD EPYC).", "PBEsol+U single point, 2 runs (56 atoms, 6 k-points, spin-polarised): 12 to 17 s each on 4 vCPUs (AMD EPYC).", "PBEsol+U search for the lowest filling of the orbitals (56 atoms, 6 k-points, spin-polarised, light settings): 2.5 min on 16 vCPUs (AMD EPYC).", "HSE06 single point with band energies (56 atoms, 16 k-points, bands at 4 k-points, spin-polarised): 16 min on 32 vCPUs (AMD EPYC).", "Together these used 228 vCPU-hours.", "These runs were for 6 cuts of its faces together."]}}